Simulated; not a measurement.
{"formula": "V2MoZn", "space_group": "P4/mmm", "property": "electric field gradients and quadrupole couplings", "method": {"name": "r²SCAN", "program": "dft", "known_error": "In our tests on 74 crystals, none a known magnet or with a U, 83 quadrupole couplings lay typically 10% from the measured ones, but small ones can be far off, and in four salts with nearly degenerate d orbitals Fe's Mössbauer splittings were mostly 1.6 to 3 times too large."}, "notes": ["The gradients are for atoms at rest. Vzz is the tensor's principal value of largest size. A coupling is the size of eQVzz/h, for the isotope's tabulated quadrupole moment Q (Stone, IAEA, INDC(NDS)-0833, 2021).", "The gradients are those of the magnetic state, whose order, uneven filling of the orbitals or slight distortion can give a site a gradient or an asymmetry that the structure's symmetry forbids. Where it makes a site's atoms differ, the largest is given. An NQR line leaves out the hyperfine field of that order, which would split it.", "The remaining notes are on the crystal's structure and ground state.", "r²SCAN can give a metal moments that are too large, or that the real one lacks, and can choose the wrong order."], "caution": "Some of these results are doubtful; see the notes after them.", "values": {"sites": {"V": {"Vzz_1e21_V_per_m2": -0.81, "asymmetry": 0.0, "Vzz_axis": "along c (towards a neighbouring V)", "isotope": "51V", "quadrupole_coupling_size_MHz": 1.02, "highest_NQR_line_MHz": 0.219}, "Mo": {"Vzz_1e21_V_per_m2": 4.4, "asymmetry": 0.0, "isotope": "95Mo", "quadrupole_coupling_size_MHz": 2.34, "highest_NQR_line_MHz": 0.703}, "Zn": {"Vzz_1e21_V_per_m2": -3.29, "asymmetry": 0.0, "isotope": "67Zn", "quadrupole_coupling_size_MHz": 9.71, "highest_NQR_line_MHz": 2.91}}}, "structure": {"cell": {"a": 3.108, "c": 5.861}, "sites": [["V", "2g", 0, 0, 0.2417], ["Mo", "1c", 0.5, 0.5, 0], ["Zn", "1d", 0.5, 0.5, 0.5]], "relaxed_in": "r²SCAN", "starting_structure": "a calculated one from the Alexandria database"}, "ground_state": {"method": "r²SCAN", "program": "dft", "energy_above_hull_meV_per_atom": 67, "magnetic_order": "antiferromagnetic"}, "notes_on_the_results": {"notes": ["By Löwdin's projections, V's d orbitals hold 4.01 electrons, and dxy + dx²−y² − (dxz + dyz)/2 − dz² is −0.04, with z along the axis of Vzz. These counts move charge from anions to cations, so they compare only between sites with like neighbours, and to about 0.03 electron. A positive imbalance makes Vzz more positive, but uneven p orbitals, which aren't counted, often outweigh it.", "At Mo and Zn, a coarser mesh of k-points may change the gradient by up to a quarter, or by 0.04 × 10²¹ V/m² where it is small."]}, "run_times": {"this_property": ["r²SCAN single point with electric field gradients, 2 runs (4 atoms, spin-polarised): 47 s (6,760 k-points) and 1.7 min (17,576 k-points) on 16 vCPUs (AMD EPYC).", "r²SCAN single point (4 atoms, 3,600 k-points, spin-polarised): 1.7 min on 4 vCPUs (AMD EPYC).", "Together these used 46 vCPU-minutes."]}}